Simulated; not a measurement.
{"formula": "CsDyCdSe3", "space_group": "Cmcm", "property": "the gap in a hybrid whose exact exchange follows the crystal's screening at every distance", "method": {"name": "a range-separated dielectric-dependent hybrid, starting from the crystal as relaxed in r²SCAN+rVV10", "program": "dft", "run_in": "DD-RSH-CAM", "in_general": "DD-RSH-CAM (Chen et al., 2018, Phys. Rev. Materials 2, 073803) has full exact exchange at short range, and at long range a share 1/ε∞, by r²SCAN. Elements beyond Ni bring spin–orbit coupling, except beside some lanthanides. Zero-point motion is omitted. On 37 semiconductors without O or Cu, at measured cells, its mean error was 0.16 eV, and plain HSE06's 0.22. Many oxides' gaps are 0.5 to 1 eV too wide. The DFT code gives the permittivity, the screening and the levels. Our own scripts fit the range, and find the band edges, taking levels between the k-mesh's points from a like hybrid of shorter range.", "caveats": ["Our PAW files hold the 4f electrons of Dy in the core, as those of a trivalent ion, so its 4f moments and levels are left out unless a method treats that shell by name."]}, "notes": ["The 4f electrons of Dy are held in the core, so this is the gap between the other bands, and any 4f level inside it is missed. The hybrid's stated error wasn't measured on such crystals.", "The DFT code can't include spin–orbit coupling with that core."], "values": {"band_gap_by_DD-RSH-CAM_in_eV": 3.69, "excess_of_the_least_direct_gap_over_the_band_gap_by_DD-RSH-CAM_in_eV": 0.1, "electronic_permittivity_by_r²SCAN": 5.13, "inverse_range_of_the_screening_in_Å⁻¹": 1.19}, "structure": {"cell": {"a": 4.239, "b": 15.825, "c": 11.058}, "sites": [["Cs", "4c", 0, 0.257, 0.25], ["Dy", "4a", 0, 0, 0], ["Cd", "4c", 0, 0.543, 0.25], ["Se", "4c", 0, 0.9407, 0.25], ["Se", "8f", 0, 0.3792, 0.5439]], "relaxed_in": "r²SCAN+rVV10", "starting_structure": "a measured one from the Crystallography Open Database"}, "notes_on_the_results": {"notes": ["The DFT code calculated the crystal as relaxed in r²SCAN+rVV10, with no atom moved, and made its orbitals self-consistent in the dielectric-dependent hybrid DD-RSH-CAM. Here its share of exact exchange falls from 100% at short range to 19.5% at long range, and the rest is PBE's. The share is half way down when two electrons are 0.40 Å apart.", "The share at long range is the inverse of the electronic permittivity, which by perturbation theory in r²SCAN is 5.13, the mean of the principal values 4.21, 5.53 and 5.65.", "The inverse range, μ = 1.19 Å⁻¹, is fitted to the screening, as calculated at 1532 wavevectors in the random-phase approximation on r²SCAN's bands.", "Band gap in DD-RSH-CAM, without spin–orbit coupling: 3.69 eV, indirect, from Γ to the zone-boundary point k = (0, 1, 0). The least direct gap is 3.79 eV, at Γ. Here k is in the reciprocal axes of the conventional cell."]}, "run_times": {"this_calculation": ["r²SCAN DFPT permittivity and Born charges with their ground state (12 atoms, 40 k-points, 80-point k-mesh for the field's response in a reduced basis): 3.3 min on 16 vCPUs (Intel Xeon).", "RPA@r²SCAN dielectric matrix at one q-point with its ground state (12 atoms, 3 k-points, 1,547 empty bands, 150 eV screening cutoff): 34 s on 16 vCPUs (AMD EPYC).", "DD-RSH-CAM single point (12 atoms, 24 k-points): 58 s on 16 vCPUs (AMD EPYC).", "DD-RSH-CAM's screened stand-in single point with band energies (12 atoms, 24 k-points, bands at 3 k-points): 3.2 min on 16 vCPUs (Intel Xeon).", "Together these used 2.2 vCPU-hours."]}}